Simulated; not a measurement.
{"series": "Permittivity and gap: perovskite LaLuO₃, as a (001) film under biaxial strain", "what_changes": "the strain", "about": "These values are gathered from the members' own records, and the series may have further members that aren't given here. A pair of members is compared in the methods that have both. The methods disagree on it if two put it in opposite orders, each by more than any stated margin, and it's otherwise too close to tell if one is within that margin. Signs are counted likewise. A percentage is null where the mean size is within the margin. Agreement between methods doesn't show that they're right.", "quantities": [{"quantity": "1000 over the static permittivity normal to the film", "methods_and_checks": ["DFT in VASP at 0 K, in small ordered cells, from structures that the learned potential PET-MAD proposed. Each functional has its own relaxations. A ferroelectric cell's permittivity is that of one frozen domain. So a dopant or strain that makes it more polar can lower it here, and yet raise it at room temperature, by bringing the Curie point nearer. No such permittivity has a check against measurements. Of the checks against measurements that bear on such cells, r²SCAN+rVV10 passed 2 and missed 1, as the members' records say."], "members": [{"member": "−3%", "r²SCAN+rVV10": 28.7, "PBEsol": 26.8, "LDA": 28.4}, {"member": "−2%", "r²SCAN+rVV10": 32.0, "PBEsol": 30.3, "LDA": 32.1}, {"member": "−1%", "r²SCAN+rVV10": 34.5, "PBEsol": 33.1, "LDA": 34.9}, {"member": "0%", "r²SCAN+rVV10": 36.4, "PBEsol": 35.1, "LDA": 37.0}, {"member": "+1%", "r²SCAN+rVV10": 37.7, "PBEsol": 36.7, "LDA": 38.7}, {"member": "+2%", "r²SCAN+rVV10": 38.9, "PBEsol": 37.9, "LDA": 40.1}, {"member": "+3%", "r²SCAN+rVV10": 39.7, "PBEsol": 38.8, "LDA": 41.3}], "agreement": {"margin": 0.5, "all methods": {"on_each_member's_sign": {"agree": 7, "disagree": 0}, "on_each_pair's_order": {"agree": 21, "disagree": 0}}, "PBEsol against r²SCAN+rVV10": {"on_each_member's_sign": {"agree": 7, "disagree": 0}, "on_each_pair's_order": {"agree": 21, "disagree": 0}, "mean_difference": -1.31, "mean_absolute_difference_as_percent_of_the_mean_size": 3.7, "mean_absolute_difference_in_changes_between_members_as_percent_of_their_mean_size": 9.6}, "LDA against r²SCAN+rVV10": {"on_each_member's_sign": {"agree": 7, "disagree": 0}, "on_each_pair's_order": {"agree": 21, "disagree": 0}, "mean_difference": 0.657, "mean_absolute_difference_as_percent_of_the_mean_size": 2.1, "mean_absolute_difference_in_changes_between_members_as_percent_of_their_mean_size": 17.0}}}, {"quantity": "1000 over the mean static permittivity", "methods_and_checks": ["DFT in VASP at 0 K, in small ordered cells, from structures that the learned potential PET-MAD proposed. Each functional has its own relaxations. A ferroelectric cell's permittivity is that of one frozen domain. So a dopant or strain that makes it more polar can lower it here, and yet raise it at room temperature, by bringing the Curie point nearer. No such permittivity has a check against measurements. Of the checks against measurements that bear on such cells, r²SCAN+rVV10 passed 2 and missed 1, as the members' records say."], "members": [{"member": "−3%", "r²SCAN+rVV10": 34.3, "PBEsol": 30.4, "LDA": 31.9}, {"member": "−2%", "r²SCAN+rVV10": 35.6, "PBEsol": 32.5, "LDA": 34.3}, {"member": "−1%", "r²SCAN+rVV10": 35.4, "PBEsol": 32.9, "LDA": 34.7}, {"member": "0%", "r²SCAN+rVV10": 34.4, "PBEsol": 32.3, "LDA": 34.1}, {"member": "+1%", "r²SCAN+rVV10": 32.7, "PBEsol": 31.0, "LDA": 32.9}, {"member": "+2%", "r²SCAN+rVV10": 30.6, "PBEsol": 29.0, "LDA": 31.0}, {"member": "+3%", "r²SCAN+rVV10": 28.2, "PBEsol": 26.8, "LDA": 28.4}], "agreement": {"margin": 0.5, "all methods": {"on_each_member's_sign": {"agree": 7, "disagree": 0}, "on_each_pair's_order": {"agree": 17, "disagree": 1, "too_close_to_tell": 3}}, "PBEsol against r²SCAN+rVV10": {"on_each_member's_sign": {"agree": 7, "disagree": 0}, "on_each_pair's_order": {"agree": 17, "disagree": 1, "too_close_to_tell": 3}, "mean_difference": -2.33, "mean_absolute_difference_as_percent_of_the_mean_size": 7.1, "mean_absolute_difference_in_changes_between_members_as_percent_of_their_mean_size": 33.7}, "LDA against r²SCAN+rVV10": {"on_each_member's_sign": {"agree": 7, "disagree": 0}, "on_each_pair's_order": {"agree": 17, "disagree": 1, "too_close_to_tell": 3}, "mean_difference": -0.557, "mean_absolute_difference_as_percent_of_the_mean_size": 2.4, "mean_absolute_difference_in_changes_between_members_as_percent_of_their_mean_size": 36.7}}}, {"quantity": "the permittivity between fields of ±1 MV/cm normal to the film", "methods_and_checks": ["DFT in VASP at 0 K, in small ordered cells, from structures that the learned potential PET-MAD proposed. Each functional has its own relaxations. For such cells it has no check against measurements."], "members": [{"member": "−3%", "r²SCAN+rVV10": 34.9, "PBEsol": 37.8, "LDA": 35.5}, {"member": "−2%", "r²SCAN+rVV10": 31.6, "PBEsol": 33.1, "LDA": 31.4}, {"member": "−1%", "r²SCAN+rVV10": 29.2, "PBEsol": 30.4, "LDA": 28.8}, {"member": "0%", "r²SCAN+rVV10": 27.7, "PBEsol": 28.6, "LDA": 27.2}, {"member": "+1%", "r²SCAN+rVV10": 26.6, "PBEsol": 27.7, "LDA": 26.1}, {"member": "+2%", "r²SCAN+rVV10": 25.8, "PBEsol": 26.4, "LDA": 24.9}, {"member": "+3%", "r²SCAN+rVV10": 25.5, "PBEsol": 26.0, "LDA": 24.1}], "agreement": {"margin": 1.0, "all methods": {"on_each_member's_sign": {"agree": 7, "disagree": 0}, "on_each_pair's_order": {"agree": 18, "disagree": 0, "too_close_to_tell": 3}}, "PBEsol against r²SCAN+rVV10": {"on_each_member's_sign": {"agree": 7, "disagree": 0}, "on_each_pair's_order": {"agree": 18, "disagree": 0, "too_close_to_tell": 3}, "mean_difference": 1.24, "mean_absolute_difference_as_percent_of_the_mean_size": 4.3, "mean_absolute_difference_in_changes_between_members_as_percent_of_their_mean_size": 21.9}, "LDA against r²SCAN+rVV10": {"on_each_member's_sign": {"agree": 7, "disagree": 0}, "on_each_pair's_order": {"agree": 19, "disagree": 0, "too_close_to_tell": 2}, "mean_difference": -0.471, "mean_absolute_difference_as_percent_of_the_mean_size": 2.2, "mean_absolute_difference_in_changes_between_members_as_percent_of_their_mean_size": 17.7}}}, {"quantity": "the gap, in eV", "methods_and_checks": ["DFT in VASP at 0 K, in small ordered cells, from structures that the learned potential PET-MAD proposed. Each functional has its own relaxations, but for the hybrids and any G₀W₀, which are on the r²SCAN+rVV10 structures. Of the checks against measurements that bear on such cells, HSE06 passed 1 and missed none, as the members' records say."], "members": [{"member": "−3%", "r²SCAN+rVV10": 5.1, "PBEsol": 4.48, "LDA": 4.42, "HSE06": 6.48, "dielectric-dependent hybrid": 6.86}, {"member": "−2%", "r²SCAN+rVV10": 5.12, "PBEsol": 4.51, "LDA": 4.45, "HSE06": 6.53, "dielectric-dependent hybrid": 6.91}, {"member": "−1%", "r²SCAN+rVV10": 5.13, "PBEsol": 4.51, "LDA": 4.45, "HSE06": 6.57, "dielectric-dependent hybrid": 6.96}, {"member": "0%", "r²SCAN+rVV10": 5.12, "PBEsol": 4.51, "LDA": 4.44, "HSE06": 6.59, "dielectric-dependent hybrid": 6.97}, {"member": "+1%", "r²SCAN+rVV10": 5.11, "PBEsol": 4.51, "LDA": 4.44, "HSE06": 6.59, "dielectric-dependent hybrid": 6.98}, {"member": "+2%", "r²SCAN+rVV10": 5.09, "PBEsol": 4.5, "LDA": 4.44, "HSE06": 6.54, "dielectric-dependent hybrid": 6.93}, {"member": "+3%", "r²SCAN+rVV10": 5.07, "PBEsol": 4.47, "LDA": 4.41, "HSE06": 6.41, "dielectric-dependent hybrid": 6.81}], "agreement": {"margin": 0.02, "all methods": {"on_each_member's_sign": {"agree": 7, "disagree": 0}, "on_each_pair's_order": {"agree": 5, "disagree": 0, "too_close_to_tell": 16}}, "PBEsol against r²SCAN+rVV10": {"on_each_member's_sign": {"agree": 7, "disagree": 0}, "on_each_pair's_order": {"agree": 5, "disagree": 0, "too_close_to_tell": 16}, "mean_difference": -0.607, "mean_absolute_difference_as_percent_of_the_mean_size": 11.9, "mean_absolute_difference_in_changes_between_members_as_percent_of_their_mean_size": 53.8}, "LDA against r²SCAN+rVV10": {"on_each_member's_sign": {"agree": 7, "disagree": 0}, "on_each_pair's_order": {"agree": 5, "disagree": 0, "too_close_to_tell": 16}, "mean_difference": -0.67, "mean_absolute_difference_as_percent_of_the_mean_size": 13.1, "mean_absolute_difference_in_changes_between_members_as_percent_of_their_mean_size": 53.8}, "HSE06 against r²SCAN+rVV10": {"on_each_member's_sign": {"agree": 7, "disagree": 0}, "on_each_pair's_order": {"agree": 8, "disagree": 0, "too_close_to_tell": 13}, "mean_difference": 1.42, "mean_absolute_difference_as_percent_of_the_mean_size": 27.9, "mean_absolute_difference_in_changes_between_members_as_percent_of_their_mean_size": 246.2}, "dielectric-dependent hybrid against r²SCAN+rVV10": {"on_each_member's_sign": {"agree": 7, "disagree": 0}, "on_each_pair's_order": {"agree": 8, "disagree": 0, "too_close_to_tell": 13}, "mean_difference": 1.81, "mean_absolute_difference_as_percent_of_the_mean_size": 35.5, "mean_absolute_difference_in_changes_between_members_as_percent_of_their_mean_size": 238.5}}}]}